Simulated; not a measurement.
{"formula": "La2Mg6Ag3", "space_group": "P-62m", "property": "orbital make-up of the electronic states", "method": {"name": "r²SCAN, with Löwdin's projections of the states", "program": "our DFT code", "known_error": "In our tests on 61 crystals, our DFT code and VASP agreed within 0.05 eV on a centre and 1 point on a share nine times in ten, but another choice of orbitals often changes a share by 10 to 60% of itself, and typically moves a centre by 0.1 eV, or by 0.3 for an early metal's d and 0.7 for a metal's p."}, "notes": ["Our DFT code projects the states on free atoms' orbitals, made orthogonal by Löwdin's method, and our own script averages over energy, so counts and shares are approximate.", "A shell's centre is the mean energy of the middle 80% of its filled states, over all its element's atoms, and its marks are the means around their 10% and 90% points. Its count includes its share of the bonds, so a formally empty shell has one too.", "Energies are from the Fermi level, and states are counted down to −12 eV, or −17 for La 5d. A shell may have gaps between its marks, so its centre is a mean and needn't be a level. Weight in a distant band can pull a mark far out, and the centre too.", "Densities of states are of both spins, and are converged to about 5%, except beside narrow peaks and in dips. Those at the Fermi level are averaged over about 0.1 eV, so beside a steep edge they take in its tail.", "The d shell of La is wide enough to take in part of the neighbours' states, so its weight in the filled states and at the Fermi level can be too high.", "The f shell of La is empty in the free atom, so its count is mixed in from other states, and its weight in the filled states and at the Fermi level depends much on the projection."], "caution": "Some of these results are doubtful; see the notes after them.", "structure": {"cell": {"a": 8.589, "c": 4.305}, "sites": [["La", "2c", "1/3", "2/3", 0], ["Mg", "3f", 0.2023, 0, 0], ["Mg", "3g", 0.7074, 0, 0.5], ["Ag", "3g", 0.39, 0, 0.5]], "relaxed_in": "r²SCAN", "starting_structure": "a calculated one from the Alexandria database"}, "values": {"filled_shells": {"La 5d": {"electrons_per_atom": 2.5, "centre_eV": -1.42, "lower_mark_eV": -4.5, "upper_mark_eV": -0.1}, "La 4f": {"electrons_per_atom": 0.1, "centre_eV": -1.18, "lower_mark_eV": -4.7, "upper_mark_eV": -0.1}, "Ag 4d": {"electrons_per_atom": 9.8, "centre_eV": -5.22, "lower_mark_eV": -5.5, "upper_mark_eV": -4.9}}, "states_at_the_fermi_level_per_eV_per_atom": 0.84, "mean_states_per_eV_per_atom_in_ranges_from_the_fermi_level": {"−1.5 to 0 eV": 0.5, "−0.3 to 0 eV": 0.77, "0 to 0.3 eV": 0.71, "0 to 1.5 eV": 0.64}, "shares_at_the_fermi_level_percent": {"La 5d": 45, "La 4f": 3, "Ag 4d": 2, "the rest": 50}, "states_at_the_fermi_level_per_eV_per_atom_of_its_element": {"La 5d": 2.1, "La 4f": 0.14, "Ag 4d": 0.051}}, "ground_state": {"method": "r²SCAN", "program": "our DFT code", "energy_above_hull_meV_per_atom": 100, "magnetic_order": "ferromagnetic", "kind_of_order_is_decided_in_this_method": false}, "notes_on_the_results": {"notes": ["Within 1.5 eV of the Fermi level the density of states, per eV and atom and averaged over about 0.1 eV, is highest (1.19) at the upper end of that range. Within 1.5 eV of the Fermi level it is lowest (0.23) at −1.40 eV.", "The rest of the states lies in shells that aren't named, such as most elements' outer s, or in no orbital, as between the atoms. At the Fermi level it is so large that the named shells are a poor description. Most metals' empty p shells aren't projected on, so their neighbours' counts and shares take in part of that weight.", "The remaining notes are on the crystal's structure and ground state.", "The magnetic order is undecided, since the lowest states are too close to rank with confidence. DFT often gives a metal weak moments that the real one lacks, so this one's may not be real."]}, "run_times": {"this_property": ["Our DFT code, r²SCAN single point with density of states, 3 runs (11 atoms, 1,215-point k-mesh for the density of states, spin-polarised): from 67 s (200 k-points) to 2.2 min (637 k-points) on 16 vCPUs, summing to 5.3 min."]}}